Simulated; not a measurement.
{"formula": "FeNi6Pt", "space_group": "P4/mmm", "property": "relaxed structure and formation energy", "method": {"name": "r²SCAN", "program": "dft", "known_error": "On magnetic metals in our tests, it missed measured formation enthalpies by 0.08 eV per atom and volumes by 2% on average. Its competing phases and elements may have used any of our builds. Put on one zero, their energies agreed within 0.13 meV per atom in nine of ten, but about one magnetic run in fifty ended in another state."}, "notes": ["A learned potential took the relaxation's first steps, and DFT finished it. No distortion of lower symmetry was looked for, except any that an order of spins or orbitals brings, so the crystal may be unstable against one.", "The values with spin–orbit coupling rest on a further run, with no atom moved and the spins started along c. All the others leave it out.", "The hull is built from a list of measured and predicted phases of these elements, in the same method. Most of those were relaxed by a learned potential and then loosely by DFT, which in a few left the potential's cell as it was.", "In our tests the cohesive energies of 22 transition metals missed by 0.4 eV per atom on average, and a compound carries its elements' errors in proportion.", "The states at the Fermi level are averaged over about 0.1 eV.", "A label such as Ni1 counts that element's sites, in the structure's order.", "The formation energy is relative to ferromagnetic bcc Fe, ferromagnetic fcc Ni and fcc Pt.", "Our list of phases has no other structure of this formula, so none was compared.", "r²SCAN puts the magnetic metals Cr, Fe and Co too low in energy beside many of their compounds, so one that has been made can seem unstable, most of all where that element is among its competing phases. In our tests, the formation energies of CoSb, Co₂P, Zr₂Co, HfCo₂, FeGe, FeSi and Cr₃Si lay about 0.1 to 0.2 eV per atom above measured ones, but those of Pt's alloys with Cr or Fe (CrPt₃, FePt, FePt₃ and Fe₃Pt) lay about as far below.", "r²SCAN can give a metal moments that are too large, or that the real one lacks, and can choose the wrong order."], "structure": {"cell": {"a": 5.075, "c": 3.536}, "sites": [["Fe", "1a", 0, 0, 0], ["Ni", "2f", 0, 0.5, 0], ["Ni", "4k", 0.2429, 0.2429, 0.5], ["Pt", "1c", 0.5, 0.5, 0]], "relaxed_in": "r²SCAN", "before_relaxation": {"source": "a calculated one from the Alexandria database", "space_group": "P4/mmm", "cell": {"a": 5.123, "c": 3.57}, "sites": [["Fe", "1a", 0, 0, 0], ["Ni", "2f", 0, 0.5, 0], ["Ni", "4k", 0.2428, 0.2428, 0.5], ["Pt", "1c", 0.5, 0.5, 0]]}}, "values": {"formation_energy_eV_per_atom": -0.084, "energy_above_hull_meV_per_atom": 37, "cohesive_energy_eV_per_atom": 4.87, "band_gap_eV": 0.0, "states_at_fermi_level_per_eV_per_atom": 1.01, "unenhanced_sommerfeld_coefficient_mJ_per_K2_per_mol_of_atoms": 2.39, "density_g_per_cm3": 11.0, "volume_Å3_per_atom": 11.38, "magnetic_order": "ferromagnetic", "kind_of_order_is_decided_in_this_method": true, "net_moment_μB_per_formula_unit": 7.84, "formation_energy_with_spin_orbit_eV_per_atom": -0.084, "band_gap_with_spin_orbit_eV": 0.0, "states_at_fermi_level_with_spin_orbit_per_eV_per_atom": 1.01, "dimensions_of_bonding": 3, "is_polar": false, "nearest_neighbours_Å": {"Ni–Ni": 2.47, "Fe–Ni": 2.48, "Ni–Pt": 2.54}, "neighbours": {"Fe": "12 Ni (8 at 2.48 and 4 at 2.54 Å) [cuboctahedron]", "Ni1": "8 Ni at 2.52 Å, 2 Fe at 2.54 Å and 2 Pt at 2.54 Å [cuboctahedron]", "Ni2": "8 Ni (2 at 2.47, 4 at 2.52 and 2 at 2.61 Å), 2 Fe at 2.48 Å and 2 Pt at 2.56 Å [cuboctahedron]", "Pt": "12 Ni (4 at 2.54 and 8 at 2.56 Å) [cuboctahedron]"}, "shortest_distances_of_other_pairs_Å": {"Fe–Fe": 3.54, "Pt–Pt": 3.54, "Fe–Pt": 3.59}, "lowest_mixture_of_other_formulas": [{"formula": "FeNi2Pt", "space_group": "P4/mmm", "share_of_atoms": 0.5, "formation_energy_eV_per_atom": -0.242, "structure_is_from": "Alexandria"}, {"formula": "Ni", "share_of_atoms": 0.5}], "energy_above_that_mixture_meV_per_atom": 37}, "run_times": {"relaxation_and_ground_state": ["The learned potential PET-OMat, first guess at the structure, which DFT may not use (8 atoms): 10 s on 4 vCPUs (AMD EPYC).", "r²SCAN single point, 11 runs: from 8 s (8 atoms, 350 k-points, light settings) to 34 s (8 atoms, 980 k-points, spin-polarised) on 4 vCPUs (AMD EPYC), summing to 3.2 min.", "r²SCAN single point, 6 runs (spin-polarised): from 14 s (16 atoms, 180 k-points, light settings) to 42 s (16 atoms, 512 k-points) on 16 vCPUs (AMD EPYC), summing to 2.8 min.", "r²SCAN relaxation, 2 runs (spin-polarised, 5 steps): 11 s (8 atoms, 432 k-points) and 33 s (16 atoms, 216 k-points) on 16 vCPUs (AMD EPYC).", "r²SCAN single point (16 atoms, 180 k-points, spin-polarised, light settings): 34 s on 4 vCPUs (AMD EPYC).", "r²SCAN single point with band energies (8 atoms, 980 k-points, bands at 228 k-points, spin-polarised): 24 s on 16 vCPUs (AMD EPYC).", "r²SCAN single point with density of states (8 atoms, 250 k-points, 2,000-point k-mesh for the density of states, spin-polarised): 12 s on 16 vCPUs (AMD EPYC).", "r²SCAN+SOC single point with density of states (8 atoms, 250 k-points, 2,000-point k-mesh for the density of states): 30 s on 16 vCPUs (AMD EPYC).", "Together these used 90 vCPU-minutes."]}}